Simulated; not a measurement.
{"formula": "Hf2Mn", "space_group": "C2/m", "property": "plasma frequency and Fermi velocity", "method": {"name": "r²SCAN", "program": "The DFT code and BoltzTraP2 26.3.1", "known_error": "In our tests on 28 metals, its plasma frequencies missed the measured ones by 13% in the median and were mostly too high, most of all in the magnets Fe and FeSn, at 1.7 and 2.6 times the measured."}, "notes": ["BoltzTraP2 interpolated the bands from 1767 irreducible k-points. The sums over the Fermi surface are at 300 K, without spin–orbit coupling. The plasma frequency is Drude's, unscreened. All electrons are taken to have one mean free path λ, which isn't calculated. Correlations that make electrons heavier are left out.", "These are the figures of the magnetic order that is given, and can change much with that order.", "The remaining notes are on the crystal's structure and ground state.", "r²SCAN can give a metal moments that are too large, or that the real one lacks, and can choose the wrong order.", "r²SCAN's large moments on Mn made several metals' volumes over 5% too large in our tests."], "caution": "The crystal's structure or ground state is in some doubt; see the notes after the results.", "values": {"plasma_frequency_eV": 2.29, "rms_fermi_velocity_1e5_m_per_s": 2.35, "resistivity_times_mean_free_path_1e-16_ohm_m2": 24.4, "lowest_plasma_frequency_eV": 1.09, "highest_plasma_frequency_eV": 3.41, "resistivity_times_mean_free_path_along_best_axis_1e-16_ohm_m2": 11.9, "resistivity_times_mean_free_path_along_worst_axis_1e-16_ohm_m2": 82.7}, "structure": {"cell": {"a": 10.997, "b": 3.146, "c": 8.055, "beta": 121.68}, "sites": [["Hf", "4i", 0.0965, 0, 0.3531], ["Hf", "4i", 0.3538, 0, 0.9555], ["Mn", "4i", 0.3686, 0, 0.3332]], "relaxed_in": "r²SCAN", "starting_structure": "a guess, made by putting other elements into a known structure and scaling its cell"}, "ground_state": {"method": "r²SCAN", "program": "dft", "energy_above_hull_meV_per_atom": 86, "magnetic_order": "antiferromagnetic"}, "notes_on_the_results": {"notes": ["The plasma frequency is 3.41 eV along b, 1.70 at 12° from c and 1.09 at 12° from the normal to the bc plane, with a root mean square of 2.29. On their own k-mesh, these sums have 0.72 states per eV and atom at the Fermi level.", "The resistivity times λ is 11.9 × 10⁻¹⁶ Ω m² along b, 37.6 at 11° from c and 82.7 at 11° from the normal to the bc plane, with a harmonic mean of 24.4.", "The remaining notes are on the crystal's structure and ground state.", "Another structure of this formula, one from the Materials Project in space group Fd-3m, lies 48 meV per atom below the crystal."]}, "run_times": {"this_property": ["r²SCAN single point with band energies, 10 runs (12 atoms, 390 k-points, spin-polarised): from 52 s (bands at 320 k-points) to 4.0 min (bands at 589 k-points) on 16 vCPUs, summing to 19 min.", "BoltzTraP2, band interpolation and Boltzmann transport, 4 runs (12 atoms, 20 bands): from 5 s (88 irreducible k-points) to 17 s (1,767 irreducible k-points) on 4 vCPUs (AMD EPYC), summing to 34 s.", "Together these used 5.1 vCPU-hours."]}}